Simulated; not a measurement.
{"formula": "BaYMg2Au4", "space_group": "R-3m", "property": "Mössbauer parameters", "of": {"nucleus": "197Au"}, "method": {"name": "r²SCAN", "program": "dft", "known_error": "Those of linear gold(I) were 11 to 38% too small, and those of square-planar gold(III) up to 1.9 mm/s off, most of all where the measured one is near zero."}, "notes": ["Spin–orbit coupling is left out, which can move the gradients at and beside Au. In our tests it moved some heavy elements' by next to nothing, and Bi's in Bi₂Se₃ by over half.", "The line was fitted to shifts from −1.47 to +2.45 mm/s, so one outside that range may be further off."], "values": {"sites": {"Au1": {"isomer_shift_mm_per_s": null, "quadrupole_splitting_mm_per_s": 1.59, "Vzz_1e21_V_per_m2": 15.0, "asymmetry": 0, "Vzz_axis": "along c"}, "Au2": {"isomer_shift_mm_per_s": null, "quadrupole_splitting_mm_per_s": 2.69, "Vzz_1e21_V_per_m2": 25.3, "asymmetry": 0, "Vzz_axis": "along c (towards a neighbouring Y)"}}}, "structure": {"cell": {"a": 4.695, "c": 30.102}, "sites": [["Ba", "3a", 0, 0, 0], ["Y", "3b", 0, 0, 0.5], ["Mg", "6c", 0, 0, 0.2388], ["Au", "6c", 0, 0, 0.1168], ["Au", "6c", 0, 0, 0.4036]], "relaxed_in": "r²SCAN", "starting_structure": "a calculated one from the Alexandria database"}, "ground_state": {"method": "r²SCAN", "program": "dft", "energy_above_hull_meV_per_atom": 49, "magnetic_order": "none"}, "notes_on_the_results": {"notes": ["The parameters are for atoms at rest. Velocities are for the γ ray of 77.3 keV. The splitting has the sign of eQVzz, for the ground level's tabulated quadrupole moment Q of +547 mb (Stone, IAEA, INDC(NDS)-0833, 2021). A site's number counts its element's sites in the structure's order.", "At Au1 the isomer shift comes out as +5.40 mm/s.", "At Au2 the isomer shift comes out as +5.91 mm/s.", "By Löwdin's projections in the DFT code, Au1's d orbitals hold 9.73 electrons, and dxy + dx²−y² − (dxz + dyz)/2 − dz² is −0.02, with z along the axis of Vzz; Au2's d orbitals hold 9.74 electrons, and dxy + dx²−y² − (dxz + dyz)/2 − dz² is +0.03, with z along the axis of Vzz. These counts move charge from anions to cations, so they compare only between sites with like neighbours, and to about 0.03 electron. A positive imbalance makes Vzz more positive, but uneven p orbitals, which aren't counted, often outweigh it.", "The isomer shift is against a source in Pt, from the density at the nucleus by a straight line that is fitted to the measured shifts of 12 sites. It misses those by nearly a fifth of their range, so the shift isn't given as a value."]}, "run_times": {"this_property": ["r²SCAN single point with electric field gradients (8 atoms, 2,700 k-points): 80 s on 4 vCPUs (Intel Xeon).", "r²SCAN single point with electric field gradients on a coarser k-mesh as a check (8 atoms, 1,323 k-points): 93 s on 4 vCPUs (Intel Xeon).", "r²SCAN single point (8 atoms, 578 k-points): 26 s on 4 vCPUs (AMD EPYC).", "Together these used 13 vCPU-minutes."]}}